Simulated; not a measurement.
{"formula": "Ca3BiAs", "space_group": "Pmmn", "property": "large polarons", "method": {"name": "r²SCAN+rVV10, by Fröhlich's model and Feynman's solution of it, from the band masses, the Born charges and the vibrations at Γ, with the response to a field in r²SCAN", "program": "dft", "known_error": "In our tests on six simple semiconductors and halides, the electrons' coupling lay within 20% of the value that follows from measurements in five (listed by Devreese, arXiv:cond-mat/0004497) and was half of it in CuCl (whose measured phonon we took from memory), and holes, edges of d or f bands and compounds of Pb, Bi or Po weren't tested."}, "notes": ["Spin–orbit coupling is left out. Where an edge is made of the levels of Bi or As, other than s levels, it can change that carrier's mass severalfold, and the other values change with the mass.", "Masses are in electron masses, at the polar phonons' energy from each band edge, and α is the Fröhlich coupling. The model leaves out short-range forces, which can trap a carrier whatever its α.", "Here k is in the reciprocal vectors of the cell that is given.", "The remaining notes are on the crystal's structure and ground state.", "Without spin–orbit coupling, the gap in r²SCAN+rVV10 of a compound of Pb, Bi or Po can be far wider than the real one, as it is in PbTe and Bi₂Te₃.", "With spin–orbit coupling a gap in r²SCAN+rVV10 is usually too narrow, so it needn't be nearer the real one than the gap without."], "caution": "Some of these results are doubtful; see the notes after them.", "structure": {"origin_choice": 2, "cell": {"a": 4.583, "b": 7.231, "c": 9.14}, "sites": [["Ca", "2a", 0.25, 0.25, 0.0728], ["Ca", "4e", 0.25, 0.0098, 0.6611], ["Bi", "2b", 0.25, 0.75, 0.1514], ["As", "2a", 0.25, 0.25, 0.3951]], "relaxed_in": "r²SCAN+rVV10", "starting_structure": "a calculated one from the Alexandria database"}, "values": {"electron_frohlich_coupling": null, "electron_polaron_binding_meV": null, "electron_polaron_mass_m_e": null, "hole_frohlich_coupling": null, "hole_polaron_binding_meV": null, "hole_polaron_mass_m_e": null, "mean_longitudinal_polar_phonon_meV": null}, "ground_state": {"method": "r²SCAN+rVV10", "program": "dft", "energy_above_hull_meV_per_atom": 0, "magnetic_order": "none"}, "notes_on_the_results": {"notes": ["A polar vibration is so soft that the coupling depends on small errors in the forces. The lowest polar one lies at 29 cm⁻¹, and its kinetic energy is 80% Ca and 20% Bi. Adding (2.5 meV)² to the square of each vibration's energy changes the coupling by more than our limit of 8%.", "ε∞ is 9.16 and ε₀ is too large to be sure of, and 1/ε∞ − 1/ε₀, as a mean over directions, is 0.0736. The longitudinal polar modes that screen most lie between 5 and 29 meV. One mean stands for them only roughly. Of all this, only ε∞ counts as a value.", "Electrons, at Γ: the conductivity mass is 0.44, and α uses ⟨√m⟩² = 0.47. Summed over the polar modes, α is 1.70, and with a mean phonon of 14 meV the length √(ħ/2mω) is 23.8 Å. The polaron is bound by 24.9 meV, and its mass is 0.61. By direction and band, the masses run from about 0.27 to 0.89 or more, so one mass stands for them only roughly. Another valley at a point near k = (0.48, 0.34, 0.5), 0.09 eV further from the gap, is left out. None of these numbers for the electrons counts as a value, since they rest on that soft vibration.", "Holes, at Γ: the conductivity mass is 0.37, and α uses ⟨√m⟩² = 0.59. Summed over the polar modes, α is 1.62, and with a mean phonon of 16 meV the length √(ħ/2mω) is 20.3 Å. The polaron is bound by 25.8 meV, and its mass is 0.69. With the band's anisotropy, the coupling is taken to add to the polaron's mass as α = 3.04 would in a round band. By direction and band, the masses run from about 0.13 to 2.0 or more, so one mass stands for them only roughly. None of these numbers for the holes counts as a value, since they rest on that soft vibration.", "With so narrow a calculated gap, ε∞ and a light band's mass can be far off, and the polarons' values with them."]}, "run_times": {"this_property": ["r²SCAN+rVV10 finite-difference Γ-point phonons with their ground state, 2 runs (10 atoms): 54 s (90 k-points) and 2.5 min (280 k-points) on 16 vCPUs (AMD EPYC).", "r²SCAN DFPT permittivity and Born charges with their ground state (10 atoms, 90 k-points, further k-points of its own for the field's response): 61 s on 16 vCPUs (AMD EPYC).", "r²SCAN+rVV10 single point with band energies (10 atoms, 90 k-points, bands at 56 k-points): 10 s on 16 vCPUs (AMD EPYC).", "r²SCAN+rVV10 single point with band energies, 3 runs (10 atoms, 90 k-points): from 14 s (bands at 8 k-points) to 16 s (bands at 11 k-points) on 4 vCPUs (AMD EPYC), summing to 46 s.", "Together these used 76 vCPU-minutes."]}}